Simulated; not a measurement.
{"formula": "TlAlBr4", "space_group": "P2/c", "property": "surface energy and band edges", "of": {"face": "(1 0 0)", "termination": "half a plane of Tl, with Br at 1.27 Å beneath it as cut"}, "method": {"name": "r²SCAN+rVV10 on a slab", "program": "dft"}, "notes": ["The cut leaves half of one plane on each side, and a face that ends in a whole plane can have very different values.", "The slab is bare and stoichiometric. A learned potential (PET-OMat) chose its cut and starting positions, from which r²SCAN+rVV10 relaxed it.", "The values leave out spin–orbit coupling.", "The remaining notes are on the crystal's structure and ground state.", "Without spin–orbit coupling, the gap in r²SCAN+rVV10 of a halide of Tl or Pb is typically about 10% too narrow.", "With spin–orbit coupling a gap in r²SCAN+rVV10 is usually too narrow, so it needn't be nearer the real one than the gap without."], "caution": "Some of these results are doubtful; see the notes after them.", "structure": {"cell": {"a": 8.583, "b": 7.377, "c": 13.104, "beta": 106.31}, "sites": [["Tl", "2e", 0, 0.1061, 0.25], ["Tl", "2f", 0.5, 0.6372, 0.25], ["Al", "4g", 0.2885, 0.2162, 0.0468], ["Br", "4g", 0.1545, 0.4264, 0.123], ["Br", "4g", 0.2019, 0.2554, 0.864], ["Br", "4g", 0.2168, 0.0704, 0.5892], ["Br", "4g", 0.436, 0.2654, 0.3933]], "relaxed_in": "r²SCAN+rVV10", "starting_structure": "a calculated one from the Materials Project", "slab": {"atoms": 48, "thickness_A": 16.5, "surface_cell": {"a": 7.38, "b": 13.1, "gamma": 90.0}}}, "values": {"surface_energy_J_per_m2": null, "ionisation_energy_eV": null, "electron_affinity_eV": null}, "ground_state": {"method": "r²SCAN+rVV10", "program": "dft", "energy_above_hull_meV_per_atom": 0, "magnetic_order": "none"}, "notes_on_the_results": {"notes": ["More than 3.5 Å below the face, neighbouring atoms move 0.6 Å against each other as the slab relaxes, so it may no longer be a piece of this crystal. So its figures are unreliable, and none is given as a value.", "The cut breaks 6.2 Tl–Br (3.30 to 3.44 Å) bonds per nm², besides 2.1 Tl–Br (3.87 Å) contacts, for the two new faces together."], "on_the_method": {"known_error": "None applies, since it gives no value."}}, "run_times": {"this_property": ["The learned potential PET-OMat, first guess at the structure, which DFT may not use (24 atoms): 10 s on 4 vCPUs (AMD EPYC).", "The learned potential PET-OMat, screening and relaxations of candidate slabs, 3 runs (at most 128 atoms): from 63 s (1 face) to 16 min (15 faces) on 16 vCPUs (AMD EPYC), summing to 20 min.", "r²SCAN+rVV10 relaxation in a fixed cell, 6 runs (6 k-points, cell with vacuum): from 21 s (24 atoms, 6 steps) to 73 s (48 atoms, 7 steps) on 16 vCPUs (AMD EPYC), summing to 4.0 min.", "r²SCAN+rVV10 single point, 10 runs: from 7 s (24 atoms, 18 k-points) to 28 s (48 atoms, 6 k-points, cell with vacuum) on 16 vCPUs (AMD EPYC), summing to 3.0 min.", "r²SCAN+rVV10 single point (24 atoms, 4 k-points, cell with vacuum): 32 s on 4 vCPUs (AMD EPYC).", "r²SCAN+rVV10 single point with band energies, 2 runs (48 atoms, 9 k-points, bands at 20 k-points, cell with vacuum): 67 s to 2.8 min each on 16 vCPUs (AMD EPYC).", "r²SCAN+rVV10 single point with band energies, 2 runs (24 atoms, bands at 1 k-point): 13 s (12 k-points) and 14 s (8 k-points) on 4 vCPUs (AMD EPYC).", "HSE06 single point with band energies (24 atoms, 8 k-points, bands at 1 k-point): 20 s on 32 vCPUs (AMD EPYC).", "HSE06 single point (24 atoms, 4 k-points, cell with vacuum): 29 s on 16 vCPUs (AMD EPYC).", "Together these used 8.7 vCPU-hours.", "These runs were for 4 cuts of its faces together."]}}